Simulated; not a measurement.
{"formula": "TiPd5In4", "space_group": "P4/mmm", "property": "optical response and colour of a metal", "method": {"name": "r²SCAN", "program": "dft", "known_error": "In our tests on 21 metals, its reflectance near 633 nm missed the measured one by 4 percentage points in the median, but by 19 to 28 in copper, TiN and AuAl₂, and in an earlier test by 38 in VN."}, "notes": ["The spectrum is that of independent particles, without local fields or spin–orbit coupling. The free electrons' damping isn't calculated, but taken as 0.1 eV. The transitions between bands are smeared by 0.1 eV, and their lifetimes, which would smooth peaks and dips, are left out.", "A reflectance is a flat surface's at normal incidence, and the colour is that of its mirror reflection in daylight. They and ε are means over polarisations. The film is free-standing and has that mean ε, and the sunlight is AM1.5G. The sphere is far smaller than the wavelength, and a value for a range is a mean over photon energy.", "The lowest plasmon is taken as the first energy at which ε₁ rises through zero with an ε₂ under 2, or under 5 if that zero is sharp. The strongest peak of energy loss can lie far higher. Over 8 eV ε₁ often grazes zero, so the plasmon can be many eV wide, and another zero could have counted. Its energy hasn't been tested against measurement."], "structure": {"cell": {"a": 3.267, "c": 16.044}, "sites": [["Ti", "1a", 0, 0, 0], ["Pd", "1d", 0.5, 0.5, 0.5], ["Pd", "2h", 0.5, 0.5, 0.087], ["Pd", "2h", 0.5, 0.5, 0.2978], ["In", "2g", 0, 0, 0.1933], ["In", "2g", 0, 0, 0.3979]], "relaxed_in": "r²SCAN", "starting_structure": "a calculated one from the Alexandria database"}, "values": {"unscreened_plasma_energy_of_free_electrons_eV": 4.85, "least_unscreened_plasma_energy_over_polarisations_eV": 2.58, "polarisation_of_plasmon_and_onset": "across c", "lowest_plasmon_eV": 11.82, "interband_onset_eV": null, "reflectance_percent": {"450 nm": 44, "550 nm": 55, "633 nm": 56, "650 nm": 58}, "permittivity_at_633_nm": {"ε1": -4.6, "ε2": 13}, "interband_ε2": {"0.5 eV": 56, "0.75 eV": 51, "1 eV": 53, "1.25 eV": 33, "1.5 eV": 15, "2 eV": 13, "3 eV": 9.6, "5 eV": 8.5}, "plasmonic_quality_−ε1/ε2_at_633_nm": 0.34, "colour_CIELAB": {"L*": 78, "a*": 0, "b*": 9, "C*": 9}, "sunlight_absorbed_by_an_opaque_piece_percent": 36, "daylight_through_a_10_nm_film_percent": 34, "width_of_hyperbolic_range_eV": 0.0, "absorption_of_a_small_sphere_in_water_um2_per_um3": {"400 to 700 nm": 22, "700 to 1350 nm": 5.3}, "mean_interband_ε2_from_800_to_2500_nm": 41}, "ground_state": {"method": "r²SCAN", "program": "dft", "energy_above_hull_meV_per_atom": 14, "magnetic_order": "none"}, "notes_on_the_results": {"notes": ["The free electrons' plasma energy is 4.85 eV (5.6 across c and 2.6 along c). The plasmon is given for light polarised across c, where the crystal conducts best. That polarisation's ε₁ first rises through zero at 2.70 eV, but with an ε₂ of 11 that is too damped to count as a plasmon. The lowest zero that is sharp, or has little loss, is the plasmon at 11.82 eV.", "For light polarised across c, the ε₂ of the transitions between bands is already over 1 at 0.3 eV, the lowest energy that is looked at, so no onset is given. A clear window, in which it stays under 1 just above the plasmon, is looked for only where the plasmon lies under 5 eV.", "At 633 nm, by axis, ε is −2.5 + 14i across c and −8.7 + 11i along c. Depending on the polarisation, it reflects 52% across c and 64% along c, a contrast of 12 points.", "Between 0.5 and 5 eV, a small sphere of it in water absorbs with its most prominent peak at 3.40 eV, where its cross-section for each volume is 36 μm² per μm³ and ε is −0.07 + 6.3i for the polarisation that absorbs most. By 5 eV that cross-section has risen further, to 59. The sphere's plasmon needs ε₁ near −3.5 and a small ε₂.", "From 0.3 eV, the lowest energy that is looked at, to 0.99 eV, ε₁ is negative for one polarisation and positive for another, and that is the widest of several such stretches. But to count as hyperbolic it has to be larger in size than ε₂ in both, and no such range is 0.05 eV wide. Within that stretch it comes nearest at 0.64 eV, where ε is −77 + 46i across c and 55 + 77i along c."]}, "run_times": {"this_property": ["r²SCAN single point with independent-particle optics (10 atoms, 507 k-points, 160 bands, k·p interpolation between the k-points): 2.0 min on 4 vCPUs (AMD EPYC)."]}}